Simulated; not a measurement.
{"title": "A matched pair for the selective deposition of Mo: MoCl₅, with SiMe₃(NMe₂) as the inhibitor, on oxidised Co and on SiO₂", "precursor": "MoCl₅ [molybdenum pentachloride]", "inhibitor": "SiMe₃(NMe₂) [(dimethylamino)trimethylsilane]", "co-reactant": "H₂ [hydrogen]", "series": ["Selective deposition: MoCl₅ [molybdenum pentachloride], after SiMe₃(NMe₂) [(dimethylamino)trimethylsilane], on two surfaces. The first is each member in turn, and the second is amorphous SiO₂ with 4.1 OH per nm²", "Selective deposition: MoCl₅ [molybdenum pentachloride], after each inhibitor, on two surfaces. The first is wurtzite CoO(0001) with 5.7 bridging OH per nm² (a model of cobalt's native oxide), and the second is amorphous SiO₂ with 4.1 OH per nm²"], "method": "Plane-wave PAW DFT, on periodic slabs. Learned potentials quenched any glass and proposed the poses and paths, and r²SCAN+rVV10 refined the lowest, so it gives the structures, bond lengths and charges. The other functionals' energies are single points on those structures, with hybrids only where the slab has a gap. A lower pose or path may exist, and only a few sorts of first reaction were searched. On a layer those were up to three sorts at what is left of the surface, and one attack on the inhibitor.", "known_errors": "Such calculations failed our test of whether they predict a measured selectivity. A kinetic rule, which we fixed beforehand, turned their energies into a call of growth on one surface, on the other, or with no selectivity. It was right for 22 of 50 published cases (44%), where always saying “no selectivity” is right for 25. Of the 25 selective cases it got 6 and had 3 backwards, and it called 9 of the other 25 selective. Where all the functionals agreed it was right for 19 of 38. On 24 further cases it got 11, as does that same guess. This tests the slabs, the energies and that rule together, and says nothing of any one energy's accuracy. The simpler comparisons of rates that are given here weren't tested themselves, and neither they nor the methods' agreement should be read as a forecast of whether or where a film grows. Each surface is one small, ideal patch, which is taken to stay as it is. A rate is that of the most reactive site that was found, however scarce, so a face with few such sites can seem as reactive as one with many. Steps, grain boundaries, dirt, later reactions, the precursor's decomposition in the gas and the growth of nuclei are left out, so a ratio of first steps' rates isn't a film's selectivity. This method's transition states missed our check against measurements: r²SCAN+rVV10 put 18 of 19, mostly of small molecules on silicon and metals, lower against the gas than experiments do, and was off by 0.38 eV on average (76% of their mean size, or 3.7 decades in a rate at 250 °C), and rev-vdW-DF2 by 0.30 eV (59%). A second check judged r²SCAN+rVV10's mean errors by pass marks that we fixed beforehand. Its measurements are mostly of small molecules, and its desorptions mostly of weakly bound ones, near 200 K. The 55 free-energy barriers to desorption from metals were 22% off, mostly too high, which passes, but is no better than guessing one value for all (rev-vdW-DF2 was 30% off, mostly too low, and misses). Without Au and Ag r²SCAN+rVV10's error is 32%, which would miss. The 31 on bare oxides and graphite were 18% off, which passes (rev-vdW-DF2 was 29% off, and misses). The 20 prefactors of desorption were 1.5 decades off, mostly too high, which only just passes, but is no better than guessing one value for all. The 16 free-energy barriers to a first reaction on metals were 26% off, mostly too low, which misses (rev-vdW-DF2 was 26% off, mostly too low, and misses). The 14 free-energy barriers to a layer's decomposition on metals were 51% off, mostly too high, which misses, and is no better than guessing one value for all (rev-vdW-DF2 was 50% off, and misses). The worst was four times too high, in a perfect layer that left its fragments no free site, and 3 more layers gave no value. The 10 chances that a precursor reacts at a collision were 4.2 decades off, too high in 8, which misses, and is no better than guessing one value for all (rev-vdW-DF2 was 4.0 decades off, too high in 8, and misses). About half of those references are our estimates from the dose that saturates a face, whereas the calculation is for its best site. The 12 chances that H₂ or CH₄ reacts at a collision with a metal were 1.6 decades off, too high in 12, which passes (rev-vdW-DF2 was 1.0 decades off, too high in 10, and passes). The 43 full layers' densities were 27% off, which misses. On metals the outcome was right for 42 of 43 molecules that react on heating, and 18 of 27 that leave whole, which misses. Another 5 of its slowest cases hadn't ended. No rate was checked for a precursor of Mo, Ru or Hf, on a native oxide, or for any precursor on a layer. On the cobalt oxide, rev-vdW-DF2 and optB88-vdW nearly close the slab's gap (to 0.1 and 0.2 eV, against 0.9 in r²SCAN+rVV10 and 2.6 in HSE06-D3(BJ)), so their values there deserve less trust. For two layers' loss by heat they put the products 0.4 to 1.1 eV (18 to 36%) below r²SCAN+rVV10's, where HSE06-D3(BJ) put them 0.3 eV above. The SiO₂ slab isn't in its lowest form. The values here count from the slab as it was prepared, unless they say otherwise.", "definitions": "Energies are electronic ones, in eV, with no zero-point term. A binding energy, a top and a reaction energy count from the surface and the molecule apart, and are negative where they lie lower. A reaction's top is its highest saddle, or what stands in for one, and its products may lie higher still. Its barrier is that top above the whole molecule's bound state, as it's given. No barrier was searched between that state and the gas or a path's start, so the desorption barrier is taken as the binding's size. A reaction's values are those of the site where its path was followed, and its product may lie lower at another. A table of the fastest reaction's rates takes each method's own fastest at each temperature. But on a layer each reaction's way in from the gas was followed too, and gives the top where it's the harder step. A layer's loss counts from the intact layer, with any co-reactant apart. It's that of one of the better-held molecules, so a weaker one may go sooner, and the last ones later. A method that has no value for it is given r²SCAN+rVV10's in the fates. Those and the uptakes are a freshly dosed layer's, before any co-reactant. A star marks what is bound to the surface, and ·H a molecule or ligand that has taken up a hydrogen.", "rates": {"about": "Rates are by transition-state theory, from each named method's energies on r²SCAN+rVV10's structures, with a value for each temperature. The spread is the range of the methods' logarithms. rev-vdW-DF2 and optB88-vdW are close kin, so their agreement shows little. Gases are ideal, with their translation, rigid rotation, symmetry number and spin. Calculated vibrations are r²SCAN+rVV10's harmonic ones, of the whole molecule and of the surface's light atoms that it engages. A small imaginary one counts as real, and any under 50 cm⁻¹ is raised to that. Vibrations from the clean face are r²SCAN+rVV10's harmonic ones for the same sort of state without the inhibitor, so they leave out any entropy that crowding takes. Estimated vibrations come from a rule of ours, which turns a gas's rigid motions into soft vibrations and is fitted to calculated ones, so their prefactors are only typical ones. On 919 calculated states, most of them outside that fit, it misses the free energy's thermal part by 12% on average (about 13-fold in a rate at 280 °C), and by far more with bulky ligands, so it's shifted to match a like calculated state where there is one. Every site is taken to cover 0.2 nm², to match the calculated one, to ignore its neighbours and to trap each molecule that strikes it while it's empty. Desorption follows from that by detailed balance. “At once” marks a constant over kT/h, about 10¹³ s⁻¹, where this theory fails and no spread is given. A reaction's rate is how fast an unreacted site is converted for good, if that were its only reaction. A product can fall back until its by-product leaves, or until a further step uses it up, which is assumed to take a second. Only the time that a site spends unreacted is counted, so a rate can exceed that step's. A reaction with no barrier, whose product lies below the bound molecule, is taken straight from the gas, with no wait as that molecule, so its rate is an upper limit. A layer's group that leaves as a molecule counts as lost only once it's in the gas. The rate includes the wait for a molecule, so it can't exceed the collisions, and methods that all reach that limit may still differ on the barrier. Tunnelling, other conformers and a weakly bound molecule's free gliding are left out, so the spread isn't the whole error. These are single steps on an ideal face, and not rates of growth.", "celsius": [250, 400, 550], "pressures_Pa": {"precursor": 10, "inhibitor": 100, "co-reactant": 100}}, "surfaces": {"oxidised Co": {"is": "wurtzite CoO(0001) with 5.7 bridging OH per nm² (a model of cobalt's native oxide)", "note": "A real native oxide is disordered, has the metal beneath it, and is closer to Co(OH)₂ and rock-salt CoO, whose Co has six bonds. Wurtzite stands in for those because a rock-salt slab had several orbital states within about 0.1 eV, between which repeated runs differed. No Hubbard U is applied to Co.", "slab's_band_edges_from_the_vacuum_eV": {"r²SCAN+rVV10": {"highest_filled": -4.19, "lowest_empty": -3.25}, "HSE06-D3(BJ)": {"highest_filled": -5.26, "lowest_empty": -2.65}}}, "SiO₂": {"is": "amorphous SiO₂ with 4.1 OH per nm²", "note": "This is one patch of 1.5 nm² of one glass, whose sites differ from each other and from other patches'. It has strained small rings, and hollows about 5 Å deep.", "slab's_band_edges_from_the_vacuum_eV": {"r²SCAN+rVV10": {"highest_filled": -8.15, "lowest_empty": -1.93}, "HSE06-D3(BJ)": {"highest_filled": -9.09, "lowest_empty": -1.75}}}}, "precursor_on_the_clean_surfaces": {"oxidised Co": {"cell": "1.40 nm², 120 atoms before the gas, 1×1 k-points and 540 eV", "doubts": ["Some of these results are doubtful; see the notes after them."], "whole_molecule": {"held_by": "1 bond between its Mo and the face's O, 2 bonds between its Cl and the face's Co and 2 hydrogen bonds between its Cl and the face's H", "shortest_distances_Å": {"its Mo to the face's O": 1.74, "its Cl to the face's Co": 2.29, "its Cl to the face's H": 2.28}, "its_most_stretched_bond": "Mo–Cl, by 17%", "bader_charge_of_the_bound_molecule_e": -0.72, "binding_energy_eV": {"r²SCAN+rVV10": -4.48, "rev-vdW-DF2": -4.07, "optB88-vdW": -4.3, "HSE06-D3(BJ)": -4.67, "spread": "0.60 eV (13%)"}, "vibrations": "calculated", "desorption": {"log10_prefactor_per_second_at_400_C": 17.3, "log10_rate_constant_per_second": {"r²SCAN+rVV10": [-24.5, -15.2, -9.3], "rev-vdW-DF2": [-20.5, -12.1, -6.7], "optB88-vdW": [-22.8, -13.8, -8.2], "HSE06-D3(BJ)": [-26.4, -16.6, -10.4], "spread": [5.9, 4.5, 3.7]}}}, "fastest_reaction_by_r²SCAN+rVV10_at_400_C": {"equation": "MoCl₅ → MoCl₄* + Cl*", "doubts": ["Its top is the highest structure on the lowest way through all that DFT's search calculated, and may be no true saddle.", "Some of these results are doubtful; see the notes after them."], "sort": "scission of its Mo–Cl bond", "lengths_at_its_top_Å": {"Mo–Cl, parting": 3.57, "Mo–O, forming": 1.72, "Cl–Co, forming": 2.25}, "bader_charge_of_the_gas's_atoms_at_its_end_e": -1.03, "reaction_energy_eV": {"r²SCAN+rVV10": -4.38, "rev-vdW-DF2": -3.93, "optB88-vdW": -4.11, "HSE06-D3(BJ)": -3.93, "spread": "0.45 eV (10%)"}, "vibrations": "calculated", "log10_prefactor_per_second_at_400_C": 13.2, "notes_on_the_results": {"doubts": ["An approximate top stands in for its transition state, so its rate is rough. By r²SCAN+rVV10 at 400 °C its product mostly falls back, so its rate rests on the assumed further step, and would be higher if that is quicker.", "Its reaction energy is that of a lower form of the product, to which no way was calculated."]}}, "notes_on_the_results": {"doubts": ["The face has rearranged under the bound molecule, in that 3 of its Co–O and 1 of its O–H bonds parted. The binding includes that, and no barrier to it was searched for."]}}, "SiO₂": {"cell": "1.45 nm², 101 atoms before the gas, 1×1 k-points and 540 eV", "whole_molecule": {"held_by": "1 bond between its Mo and the face's O and 1 hydrogen bond between its Cl and the face's H", "shortest_distances_Å": {"its Mo to the face's O": 2.28, "its Cl to the face's H": 2.11}, "bader_charge_of_the_bound_molecule_e": -0.04, "binding_energy_eV": {"r²SCAN+rVV10": -1.08, "rev-vdW-DF2": -0.9, "optB88-vdW": -1.18, "HSE06-D3(BJ)": -1.15, "spread": "0.28 eV (26%)"}, "vibrations": "calculated", "desorption": {"log10_prefactor_per_second_at_400_C": 17.6, "log10_rate_constant_per_second": {"r²SCAN+rVV10": [8.3, 10.4, 11.7], "rev-vdW-DF2": [10.0, 11.7, 12.8], "optB88-vdW": [7.4, 9.7, 11.1], "HSE06-D3(BJ)": [7.6, 9.9, 11.3], "spread": [2.6, 2.0, 1.7]}}}, "fastest_reaction_by_r²SCAN+rVV10_at_400_C": {"equation": "O–H* + MoCl₅ → O–MoCl₄* + HCl", "doubts": ["Some of these results are doubtful; see the notes after them."], "sort": "exchange of its Cl with the face's O–H", "lengths_at_its_top_Å": {"O–H, parting": 1.83, "H–Cl, forming": 1.31, "Mo–O, forming": 1.96}, "reaction_energy_with_the_by_product_in_the_gas_eV": {"r²SCAN+rVV10": -0.2, "rev-vdW-DF2": -0.15, "optB88-vdW": -0.4, "HSE06-D3(BJ)": -0.35, "spread": "0.25 eV (125%)"}, "the_same_with_the_product_settled_to_a_lower_form_which_the_rates_do_not_use_eV": {"r²SCAN+rVV10": -0.67, "rev-vdW-DF2": -0.5, "optB88-vdW": -0.65, "HSE06-D3(BJ)": -0.72, "spread": "0.22 eV (33%)"}, "desorption_barrier_of_the_by_product_eV": {"r²SCAN+rVV10": 0.34, "rev-vdW-DF2": 0.31, "optB88-vdW": 0.4, "HSE06-D3(BJ)": 0.37, "spread": "0.09 eV (26%)"}, "vibrations": "calculated", "log10_prefactor_per_second_at_400_C": 13.3, "notes_on_the_results": {"doubts": ["Another proposed path, which might be lower, came to nothing in DFT."]}}, "other_reactions": [{"equation": "MoCl₅ → MoCl₄* + Cl*", "no_result": "DFT followed it, but its top, its product or its rate was unsound, so its values are left out. As calculated it wasn't clearly faster than those that are given, though it might be."}]}}, "inhibitor_on_the_clean_surfaces": {"oxidised Co": {"cell": "1.40 nm², 120 atoms before the gas, 1×1 k-points and 540 eV", "whole_molecule": {"held_by": "1 hydrogen bond between its N and the face's H", "shortest_distances_Å": {"its N to the face's H": 1.92}, "bader_charge_of_the_bound_molecule_e": 0.02, "binding_energy_eV": {"r²SCAN+rVV10": -0.81, "rev-vdW-DF2": -0.68, "optB88-vdW": -0.88, "HSE06-D3(BJ)": -0.79, "spread": "0.20 eV (25%)"}, "vibrations": "calculated", "desorption": {"log10_prefactor_per_second_at_400_C": 17.4, "log10_rate_constant_per_second": {"r²SCAN+rVV10": [10.8, 12.3, 13.2], "rev-vdW-DF2": [12.0, "at once", "at once"], "optB88-vdW": [10.1, 11.7, 12.8], "HSE06-D3(BJ)": [10.9, 12.4, "at once"], "spread": [1.9, null, null]}}}, "fastest_reaction_by_r²SCAN+rVV10_at_400_C": {"equation": "O–H* + SiMe₃(NMe₂) → O–SiMe₃* + HNMe₂", "doubts": ["Some of these results are doubtful; see the notes after them."], "sort": "exchange of its NMe₂ with the face's O–H", "lengths_at_its_top_Å": {"O–H, parting": 2.06, "H–N, forming": 1.05, "Si–O, forming": 2.85}, "reaction_energy_with_the_by_product_in_the_gas_eV": {"r²SCAN+rVV10": -0.82, "rev-vdW-DF2": -0.68, "optB88-vdW": -0.82, "HSE06-D3(BJ)": -0.88, "spread": "0.20 eV (24%)"}, "vibrations": "calculated and estimated", "log10_prefactor_per_second_at_400_C": 11.0, "notes_on_the_results": {"doubts": ["Another proposed path, which might be lower, came to nothing in DFT.", "Its saddle is very loose, or another motion's."]}}, "other_reactions": [{"equation": "SiMe₃(NMe₂) → SiMe₃* + NMe₂* (one of its paths)", "doubts": ["Some of these results are doubtful; see the notes after them."], "r²SCAN+rVV10": {"reaction_energy_eV": -1.03}, "notes_on_the_results": {"doubts": ["No barrier was found.", "At 400 °C its product mostly falls back.", "Its path starts from a shallow minimum 0.45 eV above the bound molecule in r²SCAN+rVV10, so a molecule that has settled needs at least that much."]}}, {"equation": "SiMe₃(NMe₂) → SiMe₃* + NMe₂* (one of its paths)", "r²SCAN+rVV10": {"reaction_energy_eV": -1.3}, "notes_on_the_results": {"doubts": ["At 400 °C its product mostly falls back."]}}]}, "SiO₂": {"cell": "1.45 nm², 101 atoms before the gas, 1×1 k-points and 540 eV", "whole_molecule": {"held_by": "1 hydrogen bond between its N and the face's H", "shortest_distances_Å": {"its N to the face's H": 1.61}, "its_most_stretched_bond": "Si–N, by 3%", "bader_charge_of_the_bound_molecule_e": 0.12, "binding_energy_eV": {"r²SCAN+rVV10": -1.08, "rev-vdW-DF2": -1.06, "optB88-vdW": -1.3, "HSE06-D3(BJ)": -1.18, "ωB97M-V": -1.06, "spread": "0.24 eV (22%)"}, "vibrations": "calculated", "desorption": {"log10_prefactor_per_second_at_400_C": 18.2, "log10_rate_constant_per_second": {"r²SCAN+rVV10": [8.8, 10.9, 12.2], "rev-vdW-DF2": [9.0, 11.1, 12.4], "optB88-vdW": [6.7, 9.3, 10.9], "HSE06-D3(BJ)": [7.9, 10.2, 11.7], "ωB97M-V": [9.1, 11.1, 12.4], "spread": [2.4, 1.8, 1.5]}}}, "fastest_reaction_by_r²SCAN+rVV10_at_400_C": {"equation": "O–H* + SiMe₃(NMe₂) → O–SiMe₃* + HNMe₂", "doubts": ["Some of these results are doubtful; see the notes after them."], "sort": "exchange of its NMe₂ with the face's O–H", "lengths_at_its_top_Å": {"O–H, parting": 2.16, "H–N, forming": 1.02, "Si–O, forming": 1.93}, "reaction_energy_with_the_by_product_in_the_gas_eV": {"r²SCAN+rVV10": -0.99, "rev-vdW-DF2": -0.92, "optB88-vdW": -1.02, "HSE06-D3(BJ)": -1.01, "ωB97M-V": -1.0, "spread": "0.10 eV (10%)"}, "vibrations": "calculated", "log10_prefactor_per_second_at_400_C": 12.1, "notes_on_the_results": {"doubts": ["An approximate top stands in for its transition state, so its rate is rough.", "Its top is a saddle that a separate search of ours found, and wasn't converged again here."]}}}}, "inhibitor_layers": {"oxidised Co": {"form": "a layer of SiC₃H₉ from SiMe₃(NMe₂), held by Si–O bonds, in place of some of the face's H (SiMe₃(NMe₂) + H* → SiC₃H₉* + C₂H₇N)", "molecules_in_the_cell": 4, "molecules_per_nm2": 2.8, "height_Å": 3.5, "bonds_to_the_face": {"Si–O": {"for_each_molecule": 1.0, "mean_Å": 1.64}}, "share_of_the_face_hidden_from_above": 0.92, "widest_opening_from_above_Å": 0.7, "widest_opening_with_one_missing_Å": 5.4, "face's_protons_left_in_the_cell": {"O–H": 4}, "energy_of_adding_the_first_eV": {"r²SCAN+rVV10": -0.92, "rev-vdW-DF2": -0.76, "optB88-vdW": -0.9, "HSE06-D3(BJ)": -0.98, "spread": "0.22 eV (24%)"}, "loss_by_heat": {"equation": "C₃H₉OSi* + H* → C₃H₁₀OSi", "doubts": ["Some of these results are doubtful; see the notes after them."], "note": "In r²SCAN+rVV10 its top is crossed far faster than this, and the rate is set by the escape of what leaves.", "reaction_energy_with_the_by_product_adsorbed_eV": {"r²SCAN+rVV10": 1.34, "rev-vdW-DF2": 0.82, "optB88-vdW": 0.92, "HSE06-D3(BJ)": 1.53, "spread": "0.71 eV (53%)"}, "reaction_energy_with_the_by_product_in_the_gas_eV": {"r²SCAN+rVV10": 2.57, "rev-vdW-DF2": 1.68, "optB88-vdW": 2.08, "HSE06-D3(BJ)": 2.9, "spread": "1.22 eV (47%)"}, "vibrations": "calculated", "log10_rate_per_molecule_per_second": {"r²SCAN+rVV10": [-5.5, -0.2, 3.1], "rev-vdW-DF2": [3.1, 6.4, 8.1], "optB88-vdW": [-0.7, 3.5, 6.1], "HSE06-D3(BJ)": [-8.6, -2.6, 1.1], "spread": [11.7, 9.0, 7.0]}, "notes_on_the_results": {"doubts": ["Its saddle is very loose, or another motion's."]}}, "loss_by_H₂": {"equation": "C₃H₉OSi* + H₂ → C₃H₁₀OSi + H*", "reaction_energy_with_the_by_product_in_the_gas_eV": {"r²SCAN+rVV10": 1.67, "rev-vdW-DF2": 1.26, "optB88-vdW": 1.59, "HSE06-D3(BJ)": 1.72, "spread": "0.46 eV (28%)"}, "vibrations": "calculated", "log10_rate_per_molecule_per_second": {"r²SCAN+rVV10": [-6.7, -3.1, -1.0], "rev-vdW-DF2": [-2.8, -0.5, 0.4], "optB88-vdW": [-5.9, -2.5, -0.5], "HSE06-D3(BJ)": [-7.1, -3.4, -1.2], "spread": [4.3, 2.9, 1.6]}, "notes_on_the_results": {"doubts": ["This is of H₂'s binding. No bound state of the whole molecule was found."]}}, "notes_on_the_results": {"doubts": ["The direct exchange is slow. This form is taken to come instead from the faster scission of the Si–N bond, whose amide then takes a proton of the face's and leaves as the amine, by steps whose barriers weren't calculated."]}}, "SiO₂": {"form": "a layer of SiC₃H₉ from SiMe₃(NMe₂), held by Si–O bonds, in place of some of the face's H (SiMe₃(NMe₂) + H* → SiC₃H₉* + C₂H₇N)", "molecules_in_the_cell": 4, "molecules_per_nm2": 2.8, "height_Å": 3.1, "bonds_to_the_face": {"Si–O": {"for_each_molecule": 1.0, "mean_Å": 1.67}}, "share_of_the_face_hidden_from_above": 0.79, "widest_opening_from_above_Å": 3.2, "widest_opening_with_one_missing_Å": 5.1, "face's_protons_left_in_the_cell": {"O–H": 2}, "energy_of_adding_the_first_eV": {"r²SCAN+rVV10": -1.06, "rev-vdW-DF2": -0.97, "optB88-vdW": -1.11, "HSE06-D3(BJ)": -1.12, "ωB97M-V": -1.06, "spread": "0.15 eV (14%)"}, "loss_by_heat": {"equation": "C₃H₉OSi* + H* → C₃H₁₀OSi", "doubts": ["Some of these results are doubtful; see the notes after them."], "reaction_energy_with_the_by_product_in_the_gas_eV": {"r²SCAN+rVV10": 2.16, "rev-vdW-DF2": 1.95, "optB88-vdW": 2.21, "HSE06-D3(BJ)": 2.31, "ωB97M-V": 2.17, "spread": "0.36 eV (17%)"}, "vibrations": "calculated and estimated", "log10_rate_per_molecule_per_second": {"r²SCAN+rVV10": [-1.4, 2.0, 4.1], "rev-vdW-DF2": [-0.4, 2.7, 4.7], "optB88-vdW": [-1.5, 2.2, 4.3], "HSE06-D3(BJ)": [-2.5, 1.3, 3.5], "ωB97M-V": [-1.7, 1.8, 3.9], "spread": [2.1, 1.4, 1.2]}, "notes_on_the_results": {"doubts": ["Its top has no imaginary vibration among the atoms that were moved, so it's very flat, or needs more of the face to move.", "A path with a saddle 0.28 eV lower was passed over, for its poorer product or its other stages.", "The step C₃H₉OSi* + H* → C₃H₁₀OSi uses up a cell's 2 remaining acidic H, so by itself it can take at most 2 of its 4 molecules, and only thins the layer.", "The layer is crowded, in that its weakest molecule gains 0.4 eV less than a lone one in r²SCAN+rVV10. Any one molecule's loss can relieve that, so a fast loss may only thin the layer."]}}, "loss_by_H₂": {"equation": "C₃H₉Si* + H₂ → C₃H₁₀Si + H*", "doubts": ["Some of these results are doubtful; see the notes after them."], "reaction_energy_with_the_by_product_in_the_gas_eV": {"rev-vdW-DF2": 1.13, "optB88-vdW": 1.4, "HSE06-D3(BJ)": 1.21, "ωB97M-V": 1.29}, "vibrations": "calculated", "log10_rate_per_molecule_per_second": {"rev-vdW-DF2": [-19.4, -14.2, -10.9], "optB88-vdW": [-20.0, -14.7, -11.3], "HSE06-D3(BJ)": [-14.7, -11.3], "ωB97M-V": [-21.4, -15.8, -12.2]}, "notes_on_the_results": {"doubts": ["The layer is crowded, in that its weakest molecule gains 0.4 eV less than a lone one in r²SCAN+rVV10. Any one molecule's loss can relieve that, so a fast loss may only thin the layer."]}}}}, "precursor_on_a_full_layer": {"oxidised Co": {"note": "These take the layer as given, though r²SCAN+rVV10 doesn't show it to stay at 550 °C.", "cell": "1.40 nm², with 168 atoms in the slab and its layer, 1×1 k-points and a cutoff of 540 eV", "doubts": ["Some of these results are doubtful; see the notes after them."], "whole_molecule": {"held_by": "the charge that it has traded with the surface, with no bond or hydrogen bond, going by distances", "shortest_distances_Å": {"its Cl to an inhibitor's H": 2.69}, "height_of_its_Mo_above_the_undisturbed_layer's_highest_heavy_atom_Å": 3.5, "bader_charge_of_the_bound_molecule_e": -0.6, "binding_energy_eV": {"r²SCAN+rVV10": -1.14, "rev-vdW-DF2": -1.0, "optB88-vdW": -1.16, "HSE06-D3(BJ)": -0.63, "spread": "0.53 eV (46%)"}, "vibrations": "estimated", "desorption": {"log10_prefactor_per_second_at_400_C": 16.4, "log10_rate_constant_per_second": {"r²SCAN+rVV10": [6.7, 8.9, 10.2], "rev-vdW-DF2": [8.1, 10.0, 11.1], "optB88-vdW": [6.6, 8.8, 10.2], "HSE06-D3(BJ)": [11.7, 12.7, "at once"], "spread": [5.1, 3.9, null]}}}, "other_reactions": [{"equation": "MoCl₅ → MoCl₄* + Cl*", "doubts": ["Some of these results are doubtful; see the notes after them."], "r²SCAN+rVV10": {"reaction_energy_eV": -1.17}, "notes_on_the_results": {"doubts": ["At 400 °C its product mostly falls back.", "In r²SCAN+rVV10 the precursor's Mo has a moment of 2.2 in the reaction's top, against 0.8 in the gas, and the cell's gap has closed. So it has probably traded an electron with the face, which semilocal functionals make too easy.", "Other bonds changed too, or an inhibitor was pushed up, and the energies include that."]}}], "notes_on_the_results": {"doubts": ["The bound precursor is partly or wholly an ion, with no bond to the face or the layer. Such ions repel, so this binding holds only for about one to a cell, and doesn't show that they would fill the sites."]}}, "SiO₂": {"note": "These take the layer as given, though r²SCAN+rVV10 doesn't show it to stay at 400 or 550 °C.", "cell": "1.45 nm², with 149 atoms in the slab and its layer, 1×1 k-points and a cutoff of 540 eV", "not_searched": ["The clean face's reaction MoCl₅ → MoCl₄* + Cl* wasn't searched here."], "whole_molecule": {"held_by": "no bond or hydrogen bond, going by distances", "shortest_distances_Å": {"its Cl to an inhibitor's H": 2.87}, "height_of_its_Mo_above_the_undisturbed_layer's_highest_heavy_atom_Å": 1.3, "bader_charge_of_the_bound_molecule_e": -0.01, "binding_energy_eV": {"r²SCAN+rVV10": -0.56, "rev-vdW-DF2": -0.51, "optB88-vdW": -0.76, "HSE06-D3(BJ)": -0.73, "spread": "0.25 eV (45%)"}, "vibrations": "estimated", "desorption": {"log10_rate_constant_per_second": {"r²SCAN+rVV10": [12.5, "at once", "at once"], "rev-vdW-DF2": [13.0, "at once", "at once"], "optB88-vdW": [10.6, 12.0, 12.8], "HSE06-D3(BJ)": [10.9, 12.2, 12.9], "spread": [2.4, null, null]}}}, "fastest_reaction_by_r²SCAN+rVV10_at_400_C": {"equation": "O–[C₃H₉Si]* + MoCl₅ → O–MoCl₄* + [C₃H₉Si]Cl, where the inhibitor's group is in square brackets", "sort": "an attack across the Si–O bond that anchors the inhibitor", "lengths_at_its_top_Å": {"Si–O, parting": 2.84, "Si–Cl, forming": 3.61, "Mo–O, forming": 1.97}, "reaction_energy_with_the_by_product_in_the_gas_eV": {"r²SCAN+rVV10": 0.11, "rev-vdW-DF2": 0.23, "optB88-vdW": 0.24, "HSE06-D3(BJ)": 0.0, "spread": "0.24 eV (218%)"}, "desorption_barrier_of_the_by_product_eV": {"r²SCAN+rVV10": 0.28, "rev-vdW-DF2": 0.19, "optB88-vdW": 0.57, "HSE06-D3(BJ)": 0.31, "spread": "0.38 eV (136%)"}, "vibrations": "estimated", "log10_prefactor_per_second_at_400_C": 12.2}, "other_reactions": [{"equation": "O–H* + MoCl₅ → O–MoCl₄* + HCl", "doubts": ["Some of these results are doubtful; see the notes after them."], "r²SCAN+rVV10": {"reaction_energy_with_the_by_product_in_the_gas_eV": 0.57}, "notes_on_the_results": {"doubts": ["Its saddle wasn't followed down to the reactants and the products."]}}]}}, "precursor_on_a_layer_with_one_molecule_missing": {"oxidised Co": {"note": "These take the layer as given, though r²SCAN+rVV10 doesn't show it to stay at 550 °C.", "cell": "1.40 nm², with 156 atoms in the slab and its layer, 1×1 k-points and a cutoff of 540 eV", "whole_molecule": {"held_by": "bonding of its Mo to the face's O, bonding of its Cl to the face's Co and hydrogen bonding of its Cl to the face's H", "shortest_distances_Å": {"its Cl to the face's Co": 2.47, "its Mo to the face's O": 2.06}, "height_of_its_Mo_above_the_undisturbed_layer's_highest_heavy_atom_Å": -0.7, "bader_charge_of_the_bound_molecule_e": -1.13, "binding_energy_eV": {"r²SCAN+rVV10": -4.04, "rev-vdW-DF2": -3.29, "optB88-vdW": -3.57, "HSE06-D3(BJ)": -3.32, "spread": "0.75 eV (19%)"}, "vibrations": "estimated", "desorption": {"log10_prefactor_per_second_at_400_C": 17.0, "log10_rate_constant_per_second": {"r²SCAN+rVV10": [-21.0, -12.5, -7.2], "rev-vdW-DF2": [-13.9, -7.0, -2.6], "optB88-vdW": [-16.5, -9.0, -4.3], "HSE06-D3(BJ)": [-14.2, -7.2, -2.8], "spread": [7.1, 5.5, 4.6]}}}, "fastest_reaction_by_r²SCAN+rVV10_at_400_C": {"equation": "MoCl₅ → its products* (Mo–Cl parted)", "doubts": ["Some of these results are doubtful; see the notes after them."], "sort": "the reaction of a pose as DFT relaxed it", "reaction_energy_eV": {"r²SCAN+rVV10": -4.16, "rev-vdW-DF2": -3.7, "optB88-vdW": -3.95, "HSE06-D3(BJ)": -4.06, "spread": "0.46 eV (11%)"}, "vibrations": "estimated", "notes_on_the_results": {"doubts": ["No barrier was found on the path to its product, so its rate is an upper limit.", "That nothing hinders its way from the gas is the learned potential's finding alone.", "Other bonds changed too, or an inhibitor was pushed up, and the energies include that."]}}, "other_reactions": [{"doubts": ["Its top is a structure with a sum of its reacting bonds' lengths held where, in DFT's own scan along that, the force on its spring changed sign.", "Some of these results are doubtful; see the notes after them."], "r²SCAN+rVV10": {"reaction_energy_with_the_by_product_in_the_gas_eV": -3.3}, "notes_on_the_results": {"doubts": ["Its top is a constrained structure, and no saddle.", "Other bonds changed too, or an inhibitor was pushed up, and the energies include that."]}}]}, "SiO₂": {"note": "These take the layer as given, though r²SCAN+rVV10 doesn't show it to stay at 400 or 550 °C.", "cell": "1.45 nm², with 137 atoms in the slab and its layer, 1×1 k-points and a cutoff of 540 eV", "not_searched": ["The clean face's reaction MoCl₅ → MoCl₄* + Cl* wasn't searched here."], "whole_molecule": {"held_by": "no bond or hydrogen bond, going by distances", "shortest_distances_Å": {"its Cl to the face's Si": 3.53}, "height_of_its_Mo_above_the_undisturbed_layer's_highest_heavy_atom_Å": 0.4, "bader_charge_of_the_bound_molecule_e": 0.0, "binding_energy_eV": {"r²SCAN+rVV10": -0.66, "rev-vdW-DF2": -0.58, "optB88-vdW": -0.86, "HSE06-D3(BJ)": -0.81, "spread": "0.28 eV (42%)"}, "vibrations": "estimated", "desorption": {"log10_prefactor_per_second_at_400_C": 16.5, "log10_rate_constant_per_second": {"r²SCAN+rVV10": [11.6, 12.7, "at once"], "rev-vdW-DF2": [12.4, "at once", "at once"], "optB88-vdW": [9.6, 11.2, 12.2], "HSE06-D3(BJ)": [10.1, 11.6, 12.5], "spread": [2.8, null, null]}}}, "fastest_reaction_by_r²SCAN+rVV10_at_400_C": {"equation": "O–H* + MoCl₅ → O–MoCl₄* + HCl", "sort": "exchange of its Cl with the face's O–H", "lengths_at_its_top_Å": {"O–H, parting": 1.31, "H–Cl, forming": 1.47, "Mo–O, forming": 1.99}, "reaction_energy_with_the_by_product_in_the_gas_eV": {"r²SCAN+rVV10": 0.12, "rev-vdW-DF2": 0.32, "optB88-vdW": 0.11, "HSE06-D3(BJ)": 0.03, "spread": "0.29 eV (242%)"}, "vibrations": "calculated and from the clean face and estimated", "log10_prefactor_per_second_at_400_C": 12.1, "notes_on_the_results": {"doubts": ["In DFT its products didn't keep the equation's bonds while they lay together on the surface, so only their energy apart is given."]}}, "other_reactions": [{"equation": "O–[C₃H₉Si]* + MoCl₅ → O–MoCl₄* + [C₃H₉Si]Cl, where the inhibitor's group is in square brackets", "doubts": ["Some of these results are doubtful; see the notes after them."], "r²SCAN+rVV10": {"reaction_energy_with_the_by_product_in_the_gas_eV": -0.05}, "notes_on_the_results": {"doubts": ["Its saddle wasn't followed down to the reactants and the products."]}}]}}, "comparison": {"about": "These are calculated steps on ideal slabs, and no forecast of whether or where a film grows, even where the methods agree. A rule that we built on such steps called 22 of 50 published cases of selective deposition rightly (44%), where always saying “no selectivity” gets 25. What follows comes from the same states as the rates above. The precursor's uptake is how often an empty site gains it for at least a second. Where the bound molecule stays that long, every collision is assumed to count, less any that a calculated saddle before that state turns back. Otherwise it's the collisions times the chance of its likeliest reaction that leaves its central atom there. It has a range where a product can fall back or carry that atom off, or where the whole molecule, if it ignored its neighbours, would fill most sites but leaves within a second, as the further step that uses that state up takes a second or no time. Where r²SCAN+rVV10 has a by-product leave within that second, its calculated exit is the further step, and gives no range. By our own criterion the inhibitor stays where a lone molecule takes the layer's form within 100 s at 100 Pa, and then can't return to the gas within a second. A form that loses an H to a metal, or an acidic one to a bare metallic nitride's N or a metal's adsorbed O (whose hop to the metal is assumed), stays instead unless it's over 0.2 eV uphill in free energy, with that H adsorbed or gone as H₂ at 0.1 Pa, and always where we lack the H's energy. The layer is then taken to be complete, unless heat removes one of its molecules, or takes one over the top of a scission on a metal (other than a β hydrogen's), within a second, which may only thin it, and the precursor then has no rate. Nor has it where a form that wouldn't last crosses such a top, or loses one of two fragments other than H, sooner than it returns to the gas. Otherwise, where no form stays the surface is taken to be clean, though a few molecules may still break there, and where only another form does, whose layer wasn't calculated, the precursor has no rate. A layer is full by our own cut-off on what a further molecule gains, and a missing molecule's site is as it was before the inhibitor came. Further bonds, cross-links and reactions of a molecule's leftover ligands are left out, and only a few sorts of loss were searched. A form that has given off a by-product is assumed not to return, though on a hydroxylated oxide it might, by taking a neighbouring OH's proton.", "the_inhibitor's_fate": {"oxidised Co": {"r²SCAN+rVV10": ["stays", "stays", "thins or decomposes"], "rev-vdW-DF2": ["thins or decomposes", "thins or decomposes", "thins or decomposes"], "optB88-vdW": ["stays", "thins or decomposes", "thins or decomposes"], "HSE06-D3(BJ)": ["stays", "stays", "thins or decomposes"]}, "SiO₂": {"r²SCAN+rVV10": ["stays", "is thinned by heat", "is thinned by heat"], "rev-vdW-DF2": ["stays", "is thinned by heat", "is thinned by heat"], "optB88-vdW": ["stays", "is thinned by heat", "is thinned by heat"], "HSE06-D3(BJ)": ["stays", "is thinned by heat", "is thinned by heat"], "ωB97M-V": ["stays", "is thinned by heat", "is thinned by heat"]}}, "log10_of_the_precursor's_uptake_on_oxidised Co_over_that_on_SiO₂": {"without the inhibitor": {"r²SCAN+rVV10": [1.0, 1.8, 2.2], "rev-vdW-DF2": [2.0, 2.5, 2.8], "optB88-vdW": [0.0, 0.4, 1.0], "HSE06-D3(BJ)": [0.3, 1.1, 1.6], "spread": [2.0, 2.1, 1.8]}}, "at_400_C": {"the inhibitor": "By r²SCAN+rVV10, on oxidised Co the inhibitor stays, and on SiO₂ it is thinned by heat. On oxidised Co the layer is taken to form by a scission of Si–N and then the amine's leaving, whose barriers weren't all calculated. On oxidised Co heat removes a better-held molecule of the layer in very roughly 10^0 s (C₃H₉OSi* + H* → C₃H₁₀OSi, +2.6 eV). What that leaves can differ from the calculated gap. On SiO₂ the inhibitor's own barrier is rough, as its top is no saddle. On SiO₂ heat removes a better-held molecule of the layer in very roughly 10^-2 s (C₃H₉OSi* + H* → C₃H₁₀OSi, +2.2 eV), but that uses up the acidic H, and so only thins it. What that leaves can differ from the calculated gap. By rev-vdW-DF2 and optB88-vdW, on oxidised Co it thins or decomposes.", "without the inhibitor": "By r²SCAN+rVV10, on oxidised Co the precursor binds by 4.5 eV and stays, and is assumed to be taken up at every collision, which is an upper limit, as any barrier on its way in is left out. On oxidised Co the face has to rearrange to reach its bound state. On SiO₂ the precursor is taken up by reacting (O–H* + MoCl₅ → O–MoCl₄* + HCl), at about 10^2 s⁻¹. On SiO₂ that reaction may have an easier way than the one that is given, so the rate may be too low. Its calculated uptake is at least tenfold faster on oxidised Co by r²SCAN+rVV10, rev-vdW-DF2 and HSE06-D3(BJ), but within tenfold on the two by optB88-vdW. It's over 1 s⁻¹ on both by all 4 methods."}}}